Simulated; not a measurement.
{"material": "Pt₅Ga₃ on AlP(110)", "family": "metallic compounds on III–V and II–VI semiconductors", "design": {"semiconductor": "AlP", "face": "(110)", "contact": "Pt5Ga3"}, "name": "Pt₅Ga₃ on AlP(110)", "semiconductor": "AlP", "semiconductor_face": "(110)", "contact": "Pt5Ga3", "contact_structure": "relaxed from COD 1523253", "contact_space_group": "Cmmm", "spin": "none, so any magnetic order is left out", "terminating_element": null, "segregated_element": null, "method": "Periodic cells of alternating semiconductor and contact, each with two interfaces and its own orientation of the contact, which takes the strain. The learned potential PET-MAD chose each cell's endings and arrangement. Our DFT code then relaxed all but the semiconductor's middle in r²SCAN (PAW, 480 eV). A barrier joins r²SCAN's Fermi level to the bulk's HSE06 band edges through the electrostatic potential in that middle, with spin–orbit coupling in the valence edge. It and the interface energy are means of the cell's two interfaces. The interface energy is against the bulk semiconductor and the strained contact, whose strain energy is the learned potential's, at the chemical potentials given, and against the pure element for any added atoms. A relaxation has settled once its forces are under 0.12 eV/Å and the next step promises under 0.03 eV, or once they are under 0.35 eV/Å and two steps have gained under 0.03 eV.", "check_against_measurements": {"summary": "This method failed its comparison with measurements on such contacts. Against 47 published barriers of cleanly laid contacts on III–V crystals, nearly all pure metals and two on an antimony-covered face, it was 0.30 eV off (root mean square), and 0.19 eV too low on average. The difference between two contacts on one crystal was 0.22 eV off, which is worse than the 0.17 eV of predicting none, though the difference between two semiconductors under one metal did beat that. These compounds, the ordered alloys and interface energies are unchecked. So these values are this method's, and aren't known to be a real contact's.", "properties": {}}, "notes": ["every interface is clean and at 0 K; the search lets the outer 3 to 4 Å of each crystal mix, which for a reactive metal can take up most or all of the contact, as that may be only 11 Å thick", "the search is short and can miss the lowest arrangement, and the barriers have no image lowering or band bending", "the k-mesh is shifted to leave out the zone's centre, so states at a band's very edge aren't sampled; a negative barrier means that the Fermi level lies in the band, and its size is rough", "VASP supplied the band edges' small steps from the k-mesh to the true extrema, and the spin–orbit shift"], "electron_barrier_eV": 0.92, "hole_barrier_eV": 1.34, "hse06_band_gap_eV": 2.26, "interface_energy_J_per_m2": 0.23, "values_are": "means over the cells", "cells_without_a_result": 0, "barrier_standard_error_eV": 0.17, "barrier_standard_error_is": "from these cells' scatter", "chemical_potentials_against_the_elements_eV": {"Al": -0.75, "P": -0.75, "Pt": -0.47, "Ga": -0.78}, "cells": [{"contact_face": "(201)", "contact_strains_percent": [0.4, -3.6], "area_angstrom2": 42.3, "formula": "Al30Ga14P24Pt27", "electron_barrier_eV": 0.72, "hole_barrier_eV": 1.54, "interface_energy_J_per_m2": 0.13, "rough_electron_barriers_at_the_semiconductors_upper_and_lower_faces_from_the_field_in_its_middle_eV": [0.83, 0.6], "k_mesh": [4, 4, 1], "largest_force_eV_per_angstrom": 0.088, "relaxation_settled": true, "thickest_mixed_layer_angstrom": 0.1, "contact_atoms": 41, "contact_atoms_over_3.6_angstrom_from_the_semiconductors": 25, "structure_from_the_learned_potential": {"lattice_angstrom": [[3.869, 5.472, 0.0], [-3.869, 5.472, 0.0], [-0.023, -3.744, 40.188]], "species": ["Pt", "Pt", "Ga", "Ga", "Pt", "Ga", "Pt", "Pt", "Ga", "Ga", "Pt", "Pt", "Al", "Pt", "Pt", "Al", "Al", "Al", "P", "P", "Al", "Al", "P", "P", "Al", "P", "Al", "P", "Al", "P", "Al", "P", "Al", "P", "Al", "P", "Al", "P", "Al", "P", "Al", "P", "Al", "P", "Al", "P", "Al", "P", "Al", "P", "Al", "P", "P", "P", "Al", "Al", "Al", "Al", "P", "P", "P", "P", "Al", "Al", "Al", "Al", "Al", "Al", "Pt", "Pt", "Pt", "Pt", "Pt", "Pt", "Ga", "Ga", "Ga", "Pt", "Pt", "Pt", "Ga", "Ga", "Pt", "Pt", "Pt", "Ga", "Pt", "Pt", "Ga", "Ga", "Pt", "Pt", "Pt", "Ga", "Pt"], "cartesian_positions_angstrom": [[0.042, 1.327, -15.708], [-0.018, 6.79, -15.714], [-0.288, 9.423, -15.688], [0.311, 3.955, -15.69], [-1.926, 5.014, -14.572], [1.947, 7.975, -14.296], [1.947, 5.402, -14.231], [-1.92, 7.91, -14.099], [-0.083, 6.455, -12.953], [0.106, 0.984, -12.952], [0.109, 9.136, -12.728], [-0.081, 3.668, -12.729], [-1.92, 8.401, -11.512], [-1.925, 5.301, -11.462], [1.944, 5.432, -11.481], [1.95, 8.273, -11.352], [0.026, 10.876, -9.79], [0.006, 5.404, -9.79], [-1.914, 6.933, -9.674], [1.955, 6.833, -9.518], [-1.932, 8.219, -7.689], [1.937, 8.24, -7.636], [0.005, 9.572, -7.789], [0.003, 4.101, -7.788], [-3.865, 5.456, -5.813], [-1.931, 6.823, -5.804], [0.003, 5.457, -5.813], [1.939, 6.818, -5.78], [1.935, 2.736, -3.869], [0.0, 9.576, -3.869], [1.935, 8.208, -3.869], [0.0, 4.104, -3.869], [-3.869, 5.472, -1.935], [-1.935, 6.84, -1.935], [0.0, 5.472, -1.935], [1.935, 6.84, -1.935], [1.935, 2.736, 0.0], [0.0, 9.576, 0.0], [-1.935, 2.736, 0.0], [0.0, 4.104, 0.0], [-3.869, 5.472, 1.935], [-1.935, 6.84, 1.935], [0.0, 5.472, 1.935], [1.935, 6.84, 1.935], [-1.935, 8.208, 3.869], [0.0, 9.576, 3.869], [-1.935, 2.736, 3.869], [0.0, 4.104, 3.869], [-3.873, 5.475, 5.792], [-1.938, 6.839, 5.808], [-0.003, 5.475, 5.792], [1.932, 6.842, 5.823], [-0.005, 4.095, 7.724], [-0.008, 9.567, 7.725], [-1.941, 8.205, 7.737], [1.928, 8.204, 7.765], [-0.007, 5.489, 9.618], [-0.009, 10.961, 9.618], [-1.942, 6.834, 9.678], [1.927, 6.844, 9.733], [-0.006, 4.103, 11.532], [-0.019, 9.576, 11.533], [-1.948, 8.111, 11.679], [1.921, 8.132, 11.757], [0.031, 5.713, 13.369], [-0.051, 0.242, 13.37], [-0.036, 8.581, 13.874], [0.014, 3.108, 13.873], [-1.945, 7.096, 13.929], [1.922, 7.15, 14.107], [-1.946, 4.475, 14.823], [1.922, 4.484, 14.894], [-0.141, 6.454, 15.989], [0.121, 0.985, 15.987], [0.002, 9.441, 16.524], [-0.022, 3.964, 16.523], [-1.943, 7.814, 17.514], [1.924, 7.794, 17.131], [-1.943, 5.296, 17.922], [0.028, 8.803, 18.933], [3.426, 6.261, 18.591], [0.421, 6.262, 18.596], [-0.046, 3.33, 18.934], [-1.946, 7.29, 20.195], [1.926, 4.894, 20.008], [-1.948, 4.74, 20.341], [1.925, 7.673, 20.695], [0.004, 5.886, 21.675], [-0.337, 8.739, 21.653], [0.316, 3.264, 21.656], [-0.026, 0.419, 21.686], [-1.946, 4.276, 22.873], [-1.939, 7.197, 23.105], [1.92, 7.198, 23.138], [1.921, 4.668, 23.313]]}, "structure_relaxed_in_r2scan": {"lattice_angstrom": [[3.869, 5.472, 0.0], [-3.869, 5.472, 0.0], [-0.02, -3.77, 40.204]], "species": ["Pt", "Pt", "Ga", "Ga", "Pt", "Ga", "Pt", "Pt", "Ga", "Ga", "Pt", "Pt", "Al", "Pt", "Pt", "Al", "Al", "Al", "P", "P", "Al", "Al", "P", "P", "Al", "P", "Al", "P", "Al", "P", "Al", "P", "Al", "P", "Al", "P", "Al", "P", "Al", "P", "Al", "P", "Al", "P", "Al", "P", "Al", "P", "Al", "P", "Al", "P", "P", "P", "Al", "Al", "Al", "Al", "P", "P", "P", "P", "Al", "Al", "Al", "Al", "Al", "Al", "Pt", "Pt", "Pt", "Pt", "Pt", "Pt", "Ga", "Ga", "Ga", "Pt", "Pt", "Pt", "Ga", "Ga", "Pt", "Pt", "Pt", "Ga", "Pt", "Pt", "Ga", "Ga", "Pt", "Pt", "Pt", "Ga", "Pt"], "cartesian_positions_angstrom": [[0.056, 1.317, -15.727], [-0.038, 6.785, -15.731], [-0.306, 9.399, -15.677], [0.324, 3.93, -15.68], [-1.925, 5.005, -14.562], [1.944, 7.979, -14.275], [1.943, 5.421, -14.216], [-1.924, 7.942, -14.08], [-0.115, 6.418, -12.982], [0.134, 0.945, -12.982], [0.095, 9.15, -12.68], [-0.076, 3.678, -12.682], [-1.925, 8.382, -11.505], [-1.924, 5.278, -11.442], [1.943, 5.416, -11.474], [1.945, 8.254, -11.364], [0.019, 10.872, -9.803], [-0.001, 5.402, -9.801], [-1.926, 6.932, -9.672], [1.945, 6.83, -9.531], [-1.93, 8.223, -7.7], [1.939, 8.244, -7.66], [0.004, 9.584, -7.778], [0.006, 4.112, -7.778], [-3.867, 5.463, -5.826], [-1.932, 6.832, -5.798], [0.003, 5.463, -5.826], [1.937, 6.83, -5.783], [1.935, 2.736, -3.869], [0.0, 9.576, -3.869], [1.935, 8.208, -3.869], [0.0, 4.104, -3.869], [-3.869, 5.472, -1.935], [-1.935, 6.84, -1.935], [0.0, 5.472, -1.935], [1.935, 6.84, -1.935], [1.935, 2.736, 0.0], [0.0, 9.576, 0.0], [-1.935, 2.736, 0.0], [0.0, 4.104, 0.0], [-3.869, 5.472, 1.935], [-1.935, 6.84, 1.935], [0.0, 5.472, 1.935], [1.935, 6.84, 1.935], [-1.935, 8.208, 3.869], [0.0, 9.576, 3.869], [-1.935, 2.736, 3.869], [0.0, 4.104, 3.869], [-3.872, 5.482, 5.796], [-1.937, 6.848, 5.8], [-0.002, 5.482, 5.795], [1.932, 6.854, 5.818], [-0.004, 4.114, 7.717], [-0.006, 9.585, 7.717], [-1.94, 8.222, 7.738], [1.93, 8.219, 7.775], [-0.006, 5.512, 9.619], [-0.008, 10.984, 9.619], [-1.941, 6.862, 9.664], [1.928, 6.874, 9.731], [-0.008, 4.128, 11.528], [-0.01, 9.6, 11.528], [-1.944, 8.155, 11.673], [1.926, 8.167, 11.78], [0.036, 5.709, 13.38], [-0.055, 0.238, 13.38], [-0.054, 8.578, 13.955], [0.035, 3.106, 13.955], [-1.944, 7.088, 13.871], [1.925, 7.179, 14.076], [-1.944, 4.474, 14.866], [1.925, 4.541, 14.88], [-0.196, 6.481, 16.005], [0.176, 1.01, 16.003], [-0.035, 9.441, 16.54], [0.015, 3.97, 16.54], [-1.945, 7.719, 17.608], [1.925, 7.765, 17.076], [-1.945, 5.207, 17.939], [0.012, 8.766, 18.936], [3.407, 6.256, 18.596], [0.442, 6.256, 18.598], [-0.032, 3.294, 18.936], [-1.945, 7.273, 20.264], [1.926, 4.873, 20.019], [-1.946, 4.722, 20.341], [1.924, 7.645, 20.685], [0.01, 5.874, 21.702], [-0.344, 8.725, 21.654], [0.323, 3.251, 21.656], [-0.032, 0.404, 21.706], [-1.945, 4.228, 22.846], [-1.941, 7.161, 23.144], [1.922, 7.162, 23.15], [1.923, 4.639, 23.328]]}}, {"contact_face": "(021)", "contact_strains_percent": [3.4, -2.9], "area_angstrom2": 42.3, "formula": "Al27Ga12P24Pt24", "electron_barrier_eV": 0.78, "hole_barrier_eV": 1.48, "interface_energy_J_per_m2": 0.2, "rough_electron_barriers_at_the_semiconductors_upper_and_lower_faces_from_the_field_in_its_middle_eV": [0.98, 0.59], "k_mesh": [4, 4, 1], "largest_force_eV_per_angstrom": 0.107, "relaxation_settled": true, "thickest_mixed_layer_angstrom": 1.3, "contact_atoms": 36, "contact_atoms_over_3.6_angstrom_from_the_semiconductors": 19, "structure_from_the_learned_potential": {"lattice_angstrom": [[3.869, 5.472, 0.0], [-3.869, 5.472, 0.0], [-0.027, 4.46, 37.281]], "species": ["Pt", "Pt", "Pt", "Pt", "Ga", "Pt", "Ga", "Ga", "Pt", "Pt", "Pt", "Pt", "Al", "Al", "P", "P", "P", "P", "Al", "Al", "Al", "Al", "P", "P", "Al", "P", "Al", "P", "Al", "P", "Al", "P", "Al", "P", "Al", "P", "Al", "P", "Al", "P", "Al", "P", "Al", "P", "Al", "P", "Al", "P", "Al", "P", "Al", "P", "P", "Al", "P", "Al", "P", "P", "Al", "Al", "Al", "Pt", "Al", "Pt", "Pt", "Pt", "Al", "Ga", "Ga", "Pt", "Ga", "Pt", "Pt", "Pt", "Pt", "Ga", "Pt", "Ga", "Ga", "Pt", "Pt", "Pt", "Pt", "Ga", "Pt", "Ga", "Ga"], "cartesian_positions_angstrom": [[-0.074, 0.304, -16.144], [0.088, 5.778, -16.147], [-0.314, 3.054, -16.082], [0.337, 8.526, -16.069], [1.941, 4.234, -15.026], [-1.925, 7.169, -14.816], [1.947, 7.076, -14.761], [-1.924, 4.611, -14.403], [3.748, 5.889, -13.268], [0.145, 5.89, -13.271], [-0.063, 3.119, -13.242], [0.07, 8.591, -13.238], [-1.928, 7.242, -12.214], [1.943, 7.406, -11.99], [0.807, 4.47, -11.579], [-0.787, 9.941, -11.577], [-1.928, 6.75, -9.824], [1.942, 6.986, -9.64], [0.08, 5.51, -9.569], [-0.065, 10.981, -9.567], [-1.929, 8.149, -7.823], [1.94, 8.301, -7.707], [-0.038, 9.573, -7.7], [0.05, 4.101, -7.701], [-3.884, 5.485, -5.78], [-1.931, 6.828, -5.842], [0.02, 5.484, -5.78], [1.938, 6.865, -5.817], [1.935, 2.736, -3.869], [0.0, 9.576, -3.869], [1.935, 8.208, -3.869], [0.0, 4.104, -3.869], [-3.869, 5.472, -1.935], [-1.935, 6.84, -1.935], [0.0, 5.472, -1.935], [1.935, 6.84, -1.935], [1.935, 2.736, 0.0], [0.0, 9.576, 0.0], [-1.935, 2.736, 0.0], [0.0, 4.104, 0.0], [-3.869, 5.472, 1.935], [-1.935, 6.84, 1.935], [0.0, 5.472, 1.935], [1.935, 6.84, 1.935], [-1.935, 8.208, 3.869], [0.0, 9.576, 3.869], [-1.935, 2.736, 3.869], [0.0, 4.104, 3.869], [-3.88, 5.453, 5.832], [-1.938, 6.812, 5.784], [0.004, 5.458, 5.822], [1.932, 6.825, 5.775], [0.004, 4.093, 7.787], [1.926, 8.243, 7.643], [-0.015, 9.568, 7.809], [-1.938, 8.211, 7.665], [1.94, 6.879, 9.535], [-1.951, 6.821, 9.595], [0.021, 5.426, 9.773], [-0.036, 10.881, 9.825], [-1.96, 8.255, 11.47], [1.896, 5.312, 11.559], [1.93, 8.158, 11.526], [-1.93, 5.221, 11.585], [-0.032, 7.17, 12.76], [0.025, 1.591, 12.783], [-0.005, 9.704, 12.893], [-0.059, 4.164, 12.926], [1.908, 6.135, 14.102], [1.922, 3.05, 14.214], [-1.931, 5.924, 14.265], [-0.096, 10.277, 15.378], [0.071, 4.796, 15.412], [0.388, 7.595, 15.593], [-0.419, 2.111, 15.628], [1.922, 3.183, 16.766], [-1.958, 6.07, 16.844], [1.904, 6.137, 16.961], [-1.958, 3.593, 16.994], [0.066, 1.978, 18.394], [-0.402, 10.2, 18.321], [-0.097, 7.455, 18.374], [0.351, 4.727, 18.33], [-1.949, 5.95, 19.484], [-1.956, 3.409, 19.567], [1.914, 3.405, 19.821], [1.92, 6.337, 19.904]]}, "structure_relaxed_in_r2scan": {"lattice_angstrom": [[3.869, 5.472, 0.0], [-3.869, 5.472, 0.0], [-0.03, 4.342, 37.33]], "species": ["Pt", "Pt", "Pt", "Pt", "Ga", "Pt", "Ga", "Ga", "Pt", "Pt", "Pt", "Pt", "Al", "Al", "P", "P", "P", "P", "Al", "Al", "Al", "Al", "P", "P", "Al", "P", "Al", "P", "Al", "P", "Al", "P", "Al", "P", "Al", "P", "Al", "P", "Al", "P", "Al", "P", "Al", "P", "Al", "P", "Al", "P", "Al", "P", "Al", "P", "P", "Al", "P", "Al", "P", "P", "Al", "Al", "Al", "Pt", "Al", "Pt", "Pt", "Pt", "Al", "Ga", "Ga", "Pt", "Ga", "Pt", "Pt", "Pt", "Pt", "Ga", "Pt", "Ga", "Ga", "Pt", "Pt", "Pt", "Pt", "Ga", "Pt", "Ga", "Ga"], "cartesian_positions_angstrom": [[-0.08, 0.31, -16.164], [0.105, 5.779, -16.159], [-0.37, 3.062, -16.055], [0.388, 8.535, -16.05], [1.947, 4.253, -15.105], [-1.926, 7.203, -14.892], [1.943, 7.058, -14.719], [-1.926, 4.616, -14.4], [3.792, 5.891, -13.266], [0.086, 5.894, -13.258], [-0.06, 3.122, -13.217], [0.071, 8.596, -13.217], [-1.93, 7.19, -12.221], [1.939, 7.403, -11.992], [0.822, 4.482, -11.59], [-0.809, 9.958, -11.592], [-1.929, 6.722, -9.821], [1.94, 6.98, -9.636], [0.087, 5.497, -9.574], [-0.076, 10.97, -9.572], [-1.931, 8.133, -7.83], [1.939, 8.3, -7.711], [-0.044, 9.562, -7.7], [0.051, 4.091, -7.701], [-3.885, 5.479, -5.788], [-1.932, 6.827, -5.837], [0.02, 5.479, -5.788], [1.937, 6.867, -5.815], [1.935, 2.736, -3.869], [0.0, 9.576, -3.869], [1.935, 8.208, -3.869], [0.0, 4.104, -3.869], [-3.869, 5.472, -1.935], [-1.935, 6.84, -1.935], [0.0, 5.472, -1.935], [1.935, 6.84, -1.935], [1.935, 2.736, 0.0], [0.0, 9.576, 0.0], [-1.935, 2.736, 0.0], [0.0, 4.104, 0.0], [-3.869, 5.472, 1.935], [-1.935, 6.84, 1.935], [0.0, 5.472, 1.935], [1.935, 6.84, 1.935], [-1.935, 8.208, 3.869], [0.0, 9.576, 3.869], [-1.935, 2.736, 3.869], [0.0, 4.104, 3.869], [-3.882, 5.456, 5.842], [-1.938, 6.813, 5.776], [0.007, 5.459, 5.832], [1.932, 6.833, 5.768], [0.011, 4.102, 7.787], [1.925, 8.261, 7.634], [-0.023, 9.579, 7.809], [-1.937, 8.2, 7.671], [1.94, 6.896, 9.51], [-1.948, 6.8, 9.579], [0.032, 5.434, 9.79], [-0.046, 10.891, 9.844], [-1.954, 8.257, 11.433], [1.899, 5.325, 11.547], [1.927, 8.115, 11.532], [-1.933, 5.181, 11.603], [-0.067, 7.149, 12.774], [0.058, 1.582, 12.783], [-0.04, 9.702, 12.885], [-0.019, 4.178, 12.917], [1.917, 6.324, 14.087], [1.92, 3.024, 14.205], [-1.936, 5.919, 14.265], [-0.142, 10.32, 15.36], [0.113, 4.841, 15.392], [0.34, 7.619, 15.687], [-0.367, 2.14, 15.715], [1.926, 3.213, 16.752], [-1.959, 6.086, 16.847], [1.91, 6.131, 16.957], [-1.958, 3.621, 16.955], [0.078, 1.937, 18.47], [-0.408, 10.172, 18.352], [-0.111, 7.412, 18.456], [0.367, 4.697, 18.353], [-1.948, 5.908, 19.486], [-1.953, 3.394, 19.514], [1.916, 3.354, 19.848], [1.915, 6.318, 19.908]]}}, {"contact_face": "(110)", "contact_strains_percent": [-0.3, -2.2], "area_angstrom2": 42.3, "formula": "Al28Ga13P24Pt22", "electron_barrier_eV": 1.25, "hole_barrier_eV": 1.0, "interface_energy_J_per_m2": 0.36, "rough_electron_barriers_at_the_semiconductors_upper_and_lower_faces_from_the_field_in_its_middle_eV": [1.09, 1.42], "k_mesh": [4, 4, 1], "largest_force_eV_per_angstrom": 0.04, "relaxation_settled": true, "thickest_mixed_layer_angstrom": 0.0, "contact_atoms": 35, "contact_atoms_over_3.6_angstrom_from_the_semiconductors": 22, "structure_from_the_learned_potential": {"lattice_angstrom": [[3.869, 5.472, 0.0], [-3.869, 5.472, 0.0], [1.645, 0.085, 37.953]], "species": ["Pt", "Pt", "Ga", "Ga", "Pt", "Pt", "Pt", "Pt", "Ga", "Ga", "Pt", "Pt", "Al", "Al", "Al", "Al", "P", "P", "Al", "Al", "P", "P", "Al", "P", "Al", "P", "Al", "P", "Al", "P", "Al", "P", "Al", "P", "Al", "P", "Al", "P", "Al", "P", "Al", "P", "Al", "P", "Al", "P", "Al", "P", "Al", "P", "P", "P", "Al", "Al", "Al", "Al", "P", "P", "P", "P", "Al", "Al", "Al", "Pt", "Al", "Pt", "Pt", "Pt", "Pt", "Ga", "Ga", "Ga", "Pt", "Ga", "Pt", "Pt", "Pt", "Pt", "Ga", "Ga", "Ga", "Pt", "Pt", "Ga", "Ga", "Pt", "Pt"], "cartesian_positions_angstrom": [[-0.002, 1.662, -15.696], [0.017, 6.596, -15.418], [0.027, 3.982, -14.712], [0.002, 9.243, -15.034], [-2.056, 5.314, -13.983], [2.12, 5.315, -14.057], [1.924, 8.031, -13.662], [-1.889, 8.031, -13.657], [0.012, 1.249, -12.772], [0.028, 6.565, -12.804], [0.02, 4.178, -12.025], [0.01, 9.755, -12.049], [-1.97, 3.063, -11.189], [2.002, 3.056, -11.18], [0.008, 5.406, -9.847], [0.008, 10.878, -9.857], [-1.923, 6.81, -9.588], [1.942, 6.813, -9.594], [-1.926, 8.204, -7.694], [1.936, 8.213, -7.704], [0.001, 9.588, -7.794], [0.01, 4.107, -7.792], [-3.87, 5.458, -5.833], [-1.932, 6.823, -5.778], [0.007, 5.458, -5.832], [1.939, 6.834, -5.788], [1.935, 2.736, -3.869], [0.0, 9.576, -3.869], [1.935, 8.208, -3.869], [0.0, 4.104, -3.869], [-3.869, 5.472, -1.935], [-1.935, 6.84, -1.935], [0.0, 5.472, -1.935], [1.935, 6.84, -1.935], [1.935, 2.736, 0.0], [0.0, 9.576, 0.0], [-1.935, 2.736, 0.0], [0.0, 4.104, 0.0], [-3.869, 5.472, 1.935], [-1.935, 6.84, 1.935], [0.0, 5.472, 1.935], [1.935, 6.84, 1.935], [-1.935, 8.208, 3.869], [0.0, 9.576, 3.869], [-1.935, 2.736, 3.869], [0.0, 4.104, 3.869], [-3.878, 5.48, 5.784], [-1.936, 6.839, 5.818], [-0.005, 5.463, 5.816], [1.923, 6.841, 5.806], [-0.012, 4.08, 7.756], [-0.022, 9.568, 7.695], [-1.943, 8.187, 7.775], [1.907, 8.204, 7.742], [-0.006, 5.481, 9.667], [-0.033, 10.948, 9.609], [-1.954, 6.82, 9.728], [1.909, 6.844, 9.677], [-0.043, 3.996, 11.565], [-0.057, 9.546, 11.466], [-1.924, 8.109, 11.776], [1.838, 8.144, 11.693], [-0.005, 5.956, 13.077], [0.528, 3.74, 13.933], [-3.855, 5.563, 13.258], [-1.952, 6.977, 13.966], [1.973, 7.07, 13.89], [-1.917, 4.402, 14.733], [3.417, 5.432, 15.7], [0.943, 5.435, 15.842], [0.052, 8.321, 15.17], [-0.707, 2.534, 15.982], [1.74, 3.038, 16.338], [-2.162, 5.671, 16.953], [-0.184, 4.354, 17.949], [-0.441, 9.768, 18.233], [-0.072, 7.092, 17.518], [-0.188, 1.6, 18.273], [1.543, 5.981, 19.081], [1.672, 8.564, 18.815], [2.023, 2.356, 19.218], [1.669, 4.242, 20.704], [-2.192, 5.429, 19.789], [-0.338, 5.715, 21.383], [-0.243, 0.348, 21.262], [-0.794, 3.042, 20.988], [0.213, 8.354, 20.922]]}, "structure_relaxed_in_r2scan": {"lattice_angstrom": [[3.869, 5.472, 0.0], [-3.869, 5.472, 0.0], [1.696, 0.192, 38.008]], "species": ["Pt", "Pt", "Ga", "Ga", "Pt", "Pt", "Pt", "Pt", "Ga", "Ga", "Pt", "Pt", "Al", "Al", "Al", "Al", "P", "P", "Al", "Al", "P", "P", "Al", "P", "Al", "P", "Al", "P", "Al", "P", "Al", "P", "Al", "P", "Al", "P", "Al", "P", "Al", "P", "Al", "P", "Al", "P", "Al", "P", "Al", "P", "Al", "P", "P", "P", "Al", "Al", "Al", "Al", "P", "P", "P", "P", "Al", "Al", "Al", "Pt", "Al", "Pt", "Pt", "Pt", "Pt", "Ga", "Ga", "Ga", "Pt", "Ga", "Pt", "Pt", "Pt", "Pt", "Ga", "Ga", "Ga", "Pt", "Pt", "Ga", "Ga", "Pt", "Pt"], "cartesian_positions_angstrom": [[-0.014, 1.607, -15.661], [0.016, 6.636, -15.446], [0.024, 3.977, -14.748], [0.016, 9.273, -15.002], [-2.037, 5.339, -14.018], [2.098, 5.342, -14.086], [1.91, 8.052, -13.657], [-1.886, 8.057, -13.655], [0.01, 1.248, -12.79], [0.026, 6.548, -12.813], [0.009, 4.167, -12.022], [0.001, 9.749, -12.074], [-1.975, 3.074, -11.182], [1.986, 3.063, -11.176], [0.009, 5.392, -9.848], [0.006, 10.875, -9.863], [-1.92, 6.809, -9.603], [1.934, 6.816, -9.609], [-1.928, 8.199, -7.693], [1.936, 8.203, -7.696], [0.002, 9.588, -7.793], [0.005, 4.105, -7.785], [-3.868, 5.46, -5.832], [-1.932, 6.827, -5.78], [0.002, 5.458, -5.831], [1.935, 6.83, -5.782], [1.935, 2.736, -3.869], [0.0, 9.576, -3.869], [1.935, 8.208, -3.869], [0.0, 4.104, -3.869], [-3.869, 5.472, -1.935], [-1.935, 6.84, -1.935], [0.0, 5.472, -1.935], [1.935, 6.84, -1.935], [1.935, 2.736, 0.0], [0.0, 9.576, 0.0], [-1.935, 2.736, 0.0], [0.0, 4.104, 0.0], [-3.869, 5.472, 1.935], [-1.935, 6.84, 1.935], [0.0, 5.472, 1.935], [1.935, 6.84, 1.935], [-1.935, 8.208, 3.869], [0.0, 9.576, 3.869], [-1.935, 2.736, 3.869], [0.0, 4.104, 3.869], [-3.876, 5.477, 5.789], [-1.937, 6.84, 5.82], [-0.005, 5.464, 5.809], [1.926, 6.84, 5.804], [-0.008, 4.081, 7.75], [-0.016, 9.575, 7.706], [-1.935, 8.19, 7.777], [1.911, 8.206, 7.738], [0.001, 5.485, 9.643], [-0.021, 10.955, 9.613], [-1.94, 6.827, 9.732], [1.915, 6.847, 9.667], [-0.034, 3.982, 11.55], [-0.048, 9.562, 11.491], [-1.921, 8.133, 11.773], [1.833, 8.134, 11.689], [-0.006, 5.917, 13.05], [0.498, 3.697, 13.941], [-3.867, 5.558, 13.302], [-1.928, 6.974, 13.943], [1.941, 7.075, 13.894], [-1.952, 4.41, 14.766], [3.32, 5.39, 15.709], [0.823, 5.393, 15.811], [0.049, 8.33, 15.248], [-0.75, 2.491, 16.003], [1.702, 3.006, 16.387], [-2.228, 5.679, 16.94], [-0.352, 4.292, 17.917], [-0.264, 9.684, 18.223], [-0.104, 7.045, 17.545], [-0.107, 1.597, 18.294], [1.653, 5.686, 18.621], [1.68, 8.375, 19.078], [2.054, 2.413, 19.341], [1.687, 4.435, 20.72], [-2.129, 5.431, 19.875], [-0.253, 5.932, 21.364], [-0.228, 0.555, 21.223], [-0.696, 3.163, 21.106], [0.158, 8.566, 21.116]]}}], "notes_on_the_results": {"notes": ["the chemical potentials given are in the middle of the range that the two crystals allow; the search could add or remove atoms at those, as if from a reservoir, and the interface energy includes what that gained; had the two crystals been their only source, with pure elements left over, the same cells would give about 1.1 J/m², or less if those elements reacted in turn"]}, "run_times": ["structure search with the learned potential PET-MAD, 4 runs (87 to 147 atoms): 462 to 599 s each on 16 vCPUs (AMD EPYC).", "r²SCAN relaxation in our DFT code, 3 runs (87 to 95 atoms): 39 to 52 s each on 16 vCPUs (AMD EPYC).", "r²SCAN single point in our DFT code (95 atoms): 171 s on 16 vCPUs (AMD EPYC).", "r²SCAN single point in our DFT code, 2 runs (87 atoms): 45 to 55 s each on 16 vCPUs (AMD EPYC, Intel Xeon)."]}